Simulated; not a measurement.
{"formula": "MgAs2Se4", "space_group": "C2/m", "property": "band gap under pressure", "method": {"name": "r²SCAN, from cells of slightly less and more volume with the shape and atoms relaxed, at 0 K", "program": "dft", "known_error": "In our tests of r²SCAN on nine mostly stiff crystals without moments, the gap's dE/d ln V was on average 1.0 eV from the measured one and its dE/dP 7 meV per GPa, though a soft crystal's error per GPa can be many times that."}, "caution": "Some of these results are doubtful; see the notes after them.", "structure": {"cell": {"a": 14.429, "b": 3.818, "c": 6.686, "beta": 116.04}, "sites": [["Mg", "2a", 0, 0, 0], ["As", "4i", 0.2552, 0, 0.2731], ["Se", "4i", 0.1313, 0, 0.4638], ["Se", "4i", 0.3745, 0, 0.0307]], "relaxed_in": "r²SCAN", "starting_structure": "a calculated one from the Alexandria database"}, "values": {"gap_slope_with_pressure_meV_per_GPa": -153, "gap_slope_with_log_volume_eV": 4.12, "least_direct_gap_slope_with_log_volume_eV": 1.8, "hydrostatic_bulk_modulus_GPa": 26.9}, "ground_state": {"method": "r²SCAN", "program": "dft", "energy_above_hull_meV_per_atom": 109, "band_gap_eV": 1.0, "magnetic_order": "none"}, "notes_on_the_results": {"notes": ["With 2% less and more volume (steps of 0.02 in ln V), and the shape and atoms relaxed, the pressure changes by +0.63 and −0.44 GPa, which is a bulk modulus of 26.9 GPa. Each 1% of volume changes a by 0.77%, b by 0.02% and c by 0.38%, and the angles too.", "The r²SCAN gap changes by −86 meV when squeezed and by +79 meV when stretched, so dE/d ln V is 4.12 eV and dE/dP is −153.3 meV per GPa.", "The least direct gap changes by −34 meV when squeezed and by +38 meV when stretched, so its dE/d ln V is 1.80 eV and its dE/dP is −66.9 meV per GPa.", "Its elastic constants give a hydrostatic bulk modulus of 25.5 GPa instead, so the modulus and any slopes are rough.", "The remaining notes are on the crystal's structure and ground state.", "At its size, the gap in r²SCAN is typically 20 to 40% too narrow, by our tests, and can be under half the real one."]}, "run_times": {"this_property": ["r²SCAN relaxation in a fixed cell, 9 runs (7 atoms, 240 k-points): from 9 s (1 step) to 32 s (7 steps) on 16 vCPUs (Intel Xeon), summing to 3.1 min.", "r²SCAN single point with band energies, 3 runs (7 atoms, bands at 77 k-points): from 19 s (60 k-points) to 21 s (135 k-points) on 4 vCPUs (Intel Xeon), summing to 60 s.", "Together these used 53 vCPU-minutes."]}}